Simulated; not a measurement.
{"series": "The ions of Mn(CO)5X, in the gas", "what_changes": "the ligand X", "about": "These values are gathered from the members' own records, and the series may have further members that aren't given here. A pair of members is compared in the methods that have both. The methods disagree on it if two put it in opposite orders, each by more than any stated margin, and it's otherwise too close to tell if one is within that margin. Signs are counted likewise. A percentage is null where the mean size is within the margin. Agreement between methods doesn't show that they're right.", "quantities": [{"quantity": "the vertical ionisation energy, in eV", "methods_and_checks": ["Single points in PySCF, in a triple-zeta basis with diffuse functions (quadruple zeta for CCSD(T)), on ωB97X-D3(BJ) structures, with a shared spin–orbit shift and, unless the value is vertical, zero-point energy. A member may never have been made. The check that follows covers only the members that are marked as within it. On 24 measured vertical ionisation energies of transition metals' compounds (d⁰ and d¹⁰ halides and oxides, metallocenes and two carbonyls), ωB97M-V is off by a mean of 0.22 eV (2.3%), which passes the limit of 5% that was set beforehand, as do its trends."], "members": [{"member": "MnH(CO)5 (X = H)", "note": "The double hybrid lies 0.65 eV outside the other functionals' range for this value. Either side may be wrong, as where one determinant describes a species badly.", "ωB97M-V": 8.67, "PBE0-D3(BJ)": 8.87, "r²SCAN-D4": 9.12, "B2GP-PLYP-D3(BJ)": 9.77}, {"member": "MnEt(CO)5 (X = Et)", "note": "The double hybrid lies 0.63 eV outside the other functionals' range for this value. Either side may be wrong, as where one determinant describes a species badly.", "ωB97M-V": 8.39, "PBE0-D3(BJ)": 8.53, "r²SCAN-D4": 8.73, "B2GP-PLYP-D3(BJ)": 9.36}, {"member": "Mn(CF3)(CO)5 (X = CF3, trifluoromethyl)", "note": "The double hybrid lies 0.66 eV outside the other functionals' range for this value. Either side may be wrong, as where one determinant describes a species badly.", "ωB97M-V": 9.08, "PBE0-D3(BJ)": 9.22, "r²SCAN-D4": 9.42, "B2GP-PLYP-D3(BJ)": 10.08}, {"member": "Mn(SiH3)(CO)5 (X = SiH3, silyl)", "note": "The double hybrid lies 0.72 eV outside the other functionals' range for this value. Either side may be wrong, as where one determinant describes a species badly.", "ωB97M-V": 8.83, "PBE0-D3(BJ)": 8.97, "r²SCAN-D4": 9.16, "B2GP-PLYP-D3(BJ)": 9.88}, {"member": "MnCl(CO)5 (X = Cl)", "note": "The double hybrid lies 0.77 eV outside the other functionals' range for this value. Either side may be wrong, as where one determinant describes a species badly.", "ωB97M-V": 8.75, "PBE0-D3(BJ)": 8.77, "r²SCAN-D4": 8.87, "B2GP-PLYP-D3(BJ)": 9.64}, {"member": "MnBr(CO)5 (X = Br)", "note": "The double hybrid lies 0.81 eV outside the other functionals' range for this value. Either side may be wrong, as where one determinant describes a species badly.", "ωB97M-V": 8.68, "PBE0-D3(BJ)": 8.65, "r²SCAN-D4": 8.72, "B2GP-PLYP-D3(BJ)": 9.53}, {"member": "MnI(CO)5 (X = I)", "note": "The double hybrid lies 0.84 eV outside the other functionals' range for this value. Either side may be wrong, as where one determinant describes a species badly. In B2GP-PLYP-D3(BJ), MnI(CO)5⁺ at the neutral's structure slid away from the electronic state that it started in.", "ωB97M-V": 8.42, "PBE0-D3(BJ)": 8.35, "r²SCAN-D4": 8.37, "B2GP-PLYP-D3(BJ)": 9.26}], "agreement": {"margin": 0.05, "all methods": {"on_each_member's_sign": {"agree": 7, "disagree": 0}, "on_each_pair's_order": {"agree": 16, "disagree": 1, "too_close_to_tell": 4}}, "PBE0-D3(BJ) against ωB97M-V": {"on_each_member's_sign": {"agree": 7, "disagree": 0}, "on_each_pair's_order": {"agree": 18, "disagree": 1, "too_close_to_tell": 2}, "mean_difference": 0.0771, "mean_absolute_difference_as_percent_of_the_mean_size": 1.2, "mean_absolute_difference_in_changes_between_members_as_percent_of_their_mean_size": 42.8}, "r²SCAN-D4 against ωB97M-V": {"on_each_member's_sign": {"agree": 7, "disagree": 0}, "on_each_pair's_order": {"agree": 16, "disagree": 1, "too_close_to_tell": 4}, "mean_difference": 0.224, "mean_absolute_difference_as_percent_of_the_mean_size": 2.7, "mean_absolute_difference_in_changes_between_members_as_percent_of_their_mean_size": 78.1}, "B2GP-PLYP-D3(BJ) against ωB97M-V": {"on_each_member's_sign": {"agree": 7, "disagree": 0}, "on_each_pair's_order": {"agree": 18, "disagree": 1, "too_close_to_tell": 2}, "mean_difference": 0.957, "mean_absolute_difference_as_percent_of_the_mean_size": 11.0, "mean_absolute_difference_in_changes_between_members_as_percent_of_their_mean_size": 43.4}}}, {"quantity": "the adiabatic ionisation energy, in eV", "methods_and_checks": ["Single points in PySCF, in a triple-zeta basis with diffuse functions (quadruple zeta for CCSD(T)), on ωB97X-D3(BJ) structures, with a shared spin–orbit shift and, unless the value is vertical, zero-point energy. A member may never have been made. Each ion has the lowest form that any start reached. Other isomers weren't searched for, and may lie lower. The check that follows covers only the members that are marked as within it. On 23 measured adiabatic ionisation energies of transition metals' compounds (small oxides, carbonyls, Cp compounds and three monofluorides), ωB97M-V is off by a mean of 0.22 eV (2.9%), which passes the limit of 5% that was set beforehand, as do its trends."], "members": [{"member": "MnH(CO)5 (X = H)", "note": "ωB97M-V lies 0.37 eV outside the other functionals' range for this value, so the main value is unsure. In smaller compounds of transition metals where it did so, CCSD(T) usually lay towards the others. The double hybrid lies 0.74 eV outside the other functionals' range for this value. Either side may be wrong, as where one determinant describes a species badly.", "ωB97M-V": 8.15, "PBE0-D3(BJ)": 8.52, "r²SCAN-D4": 8.87, "B2GP-PLYP-D3(BJ)": 9.61}, {"member": "MnEt(CO)5 (X = Et)", "note": "The double hybrid lies 0.69 eV outside the other functionals' range for this value. Either side may be wrong, as where one determinant describes a species badly. In the reference determinant of B2GP-PLYP-D3(BJ), MnEt(CO)5⁺ is a mixture of spins (⟨S²⟩ is 0.90, against 0.75 for a pure doublet), which makes B2GP-PLYP-D3(BJ) less sure.", "ωB97M-V": 7.82, "PBE0-D3(BJ)": 8.0, "r²SCAN-D4": 8.18, "B2GP-PLYP-D3(BJ)": 8.87}, {"member": "Mn(CF3)(CO)5 (X = CF3, trifluoromethyl)", "note": "ωB97M-V lies 0.36 eV outside the other functionals' range for this value, so the main value is unsure. In smaller compounds of transition metals where it did so, CCSD(T) usually lay towards the others. The double hybrid lies 0.76 eV outside the other functionals' range for this value. Either side may be wrong, as where one determinant describes a species badly.", "ωB97M-V": 8.49, "PBE0-D3(BJ)": 8.85, "r²SCAN-D4": 9.2, "B2GP-PLYP-D3(BJ)": 9.96}, {"member": "Mn(SiH3)(CO)5 (X = SiH3, silyl)", "note": "The double hybrid lies 0.76 eV outside the other functionals' range for this value. Either side may be wrong, as where one determinant describes a species badly. ", "ωB97M-V": 8.35, "PBE0-D3(BJ)": 8.59, "r²SCAN-D4": 8.9, "B2GP-PLYP-D3(BJ)": 9.66}, {"member": "MnCl(CO)5 (X = Cl)", "note": "The methods disagree on the spin of MnCl(CO)5⁺: the sextet is lower in ωB97M-V, by up to 0.03 eV. The relaxed MnCl(CO)5⁺ is taken as the doublet in every method. The double hybrid lies 0.75 eV outside the other functionals' range for this value. Either side may be wrong, as where one determinant describes a species badly.", "ωB97M-V": 8.24, "PBE0-D3(BJ)": 8.52, "r²SCAN-D4": 8.82, "B2GP-PLYP-D3(BJ)": 9.57}, {"member": "MnBr(CO)5 (X = Br)", "note": "The double hybrid lies 0.81 eV outside the other functionals' range for this value. Either side may be wrong, as where one determinant describes a species badly. The sextet of MnBr(CO)5⁺ lies too close to its doublet to be sure of its spin.", "ωB97M-V": 8.25, "PBE0-D3(BJ)": 8.49, "r²SCAN-D4": 8.75, "B2GP-PLYP-D3(BJ)": 9.56}, {"member": "MnI(CO)5 (X = I)", "note": "The double hybrid lies 0.90 eV outside the other functionals' range for this value. Either side may be wrong, as where one determinant describes a species badly.", "ωB97M-V": 8.17, "PBE0-D3(BJ)": 8.31, "r²SCAN-D4": 8.49, "B2GP-PLYP-D3(BJ)": 9.39}], "agreement": {"margin": 0.05, "all methods": {"on_each_member's_sign": {"agree": 7, "disagree": 0}, "on_each_pair's_order": {"agree": 16, "disagree": 1, "too_close_to_tell": 4}}, "PBE0-D3(BJ) against ωB97M-V": {"on_each_member's_sign": {"agree": 7, "disagree": 0}, "on_each_pair's_order": {"agree": 17, "disagree": 0, "too_close_to_tell": 4}, "mean_difference": 0.259, "mean_absolute_difference_as_percent_of_the_mean_size": 3.1, "mean_absolute_difference_in_changes_between_members_as_percent_of_their_mean_size": 43.8}, "r²SCAN-D4 against ωB97M-V": {"on_each_member's_sign": {"agree": 7, "disagree": 0}, "on_each_pair's_order": {"agree": 16, "disagree": 1, "too_close_to_tell": 4}, "mean_difference": 0.534, "mean_absolute_difference_as_percent_of_the_mean_size": 6.5, "mean_absolute_difference_in_changes_between_members_as_percent_of_their_mean_size": 79.5}, "B2GP-PLYP-D3(BJ) against ωB97M-V": {"on_each_member's_sign": {"agree": 7, "disagree": 0}, "on_each_pair's_order": {"agree": 16, "disagree": 0, "too_close_to_tell": 5}, "mean_difference": 1.31, "mean_absolute_difference_as_percent_of_the_mean_size": 15.9, "mean_absolute_difference_in_changes_between_members_as_percent_of_their_mean_size": 70.7}}}, {"quantity": "the adiabatic electron affinity, in eV", "methods_and_checks": ["Single points in PySCF, in a triple-zeta basis with diffuse functions (quadruple zeta for CCSD(T)), on ωB97X-D3(BJ) structures, with a shared spin–orbit shift and, unless the value is vertical, zero-point energy. A member may never have been made. Each ion has the lowest form that any start reached. Other isomers weren't searched for, and may lie lower. The check that follows covers only the members that are marked as within it. On 36 measured adiabatic electron affinities of transition metals' compounds (mostly oxides and carbonyls, with only two halides), ωB97M-V is off by a mean of 0.20 eV (9.8%), which passes the limit of 12% that was set beforehand, as do its trends."], "members": [{"member": "MnH(CO)5 (X = H)", "ωB97M-V": 0.24, "PBE0-D3(BJ)": 0.53, "r²SCAN-D4": 0.72, "B2GP-PLYP-D3(BJ)": 0.63}, {"member": "MnEt(CO)5 (X = Et)", "ωB97M-V": 0.39, "PBE0-D3(BJ)": 0.67, "r²SCAN-D4": 0.83, "B2GP-PLYP-D3(BJ)": 0.78}, {"member": "Mn(CF3)(CO)5 (X = CF3, trifluoromethyl)", "note": "Mn(CF3)(CO)5⁻ has 1 stretched or broken Mn–C bond (3.19 Å). Without the long bond, its pieces are C5F3MnO4 (Hirshfeld charge -0.97) and CO (Hirshfeld charge -0.03). So this value isn't comparable with an intact ion's.", "ωB97M-V": 0.99, "PBE0-D3(BJ)": 1.17, "r²SCAN-D4": 1.25, "B2GP-PLYP-D3(BJ)": 1.4}, {"member": "Mn(SiH3)(CO)5 (X = SiH3, silyl)", "ωB97M-V": 0.59, "PBE0-D3(BJ)": 0.84, "r²SCAN-D4": 0.99, "B2GP-PLYP-D3(BJ)": 1.02}, {"member": "MnCl(CO)5 (X = Cl)", "note": "In the reference determinant of B2GP-PLYP-D3(BJ), MnCl(CO)5⁻ is a mixture of spins (⟨S²⟩ is 1.13, against 0.75 for a pure doublet), which makes B2GP-PLYP-D3(BJ) less sure.", "ωB97M-V": 1.19, "PBE0-D3(BJ)": 1.59, "r²SCAN-D4": 1.8, "B2GP-PLYP-D3(BJ)": 1.41}, {"member": "MnBr(CO)5 (X = Br)", "note": "In the reference determinant of B2GP-PLYP-D3(BJ), MnBr(CO)5⁻ is a mixture of spins (⟨S²⟩ is 1.13, against 0.75 for a pure doublet), which makes B2GP-PLYP-D3(BJ) less sure.", "ωB97M-V": 1.3, "PBE0-D3(BJ)": 1.68, "r²SCAN-D4": 1.89, "B2GP-PLYP-D3(BJ)": 1.5}, {"member": "MnI(CO)5 (X = I)", "note": "In the reference determinant of B2GP-PLYP-D3(BJ), MnI(CO)5⁻ is a mixture of spins (⟨S²⟩ is 1.13, against 0.75 for a pure doublet), which makes B2GP-PLYP-D3(BJ) less sure.", "ωB97M-V": 1.41, "PBE0-D3(BJ)": 1.76, "r²SCAN-D4": 1.97, "B2GP-PLYP-D3(BJ)": 1.54}], "agreement": {"margin": 0.05, "all methods": {"on_each_member's_sign": {"agree": 7, "disagree": 0}, "on_each_pair's_order": {"agree": 19, "disagree": 0, "too_close_to_tell": 2}}, "PBE0-D3(BJ) against ωB97M-V": {"on_each_member's_sign": {"agree": 7, "disagree": 0}, "on_each_pair's_order": {"agree": 21, "disagree": 0}, "mean_difference": 0.304, "mean_absolute_difference_as_percent_of_the_mean_size": 34.9, "mean_absolute_difference_in_changes_between_members_as_percent_of_their_mean_size": 16.7}, "r²SCAN-D4 against ωB97M-V": {"on_each_member's_sign": {"agree": 7, "disagree": 0}, "on_each_pair's_order": {"agree": 21, "disagree": 0}, "mean_difference": 0.477, "mean_absolute_difference_as_percent_of_the_mean_size": 54.7, "mean_absolute_difference_in_changes_between_members_as_percent_of_their_mean_size": 26.1}, "B2GP-PLYP-D3(BJ) against ωB97M-V": {"on_each_member's_sign": {"agree": 7, "disagree": 0}, "on_each_pair's_order": {"agree": 19, "disagree": 0, "too_close_to_tell": 2}, "mean_difference": 0.31, "mean_absolute_difference_as_percent_of_the_mean_size": 35.5, "mean_absolute_difference_in_changes_between_members_as_percent_of_their_mean_size": 25.1}}}, {"quantity": "the peak of the total cross section for ionisation by electrons, in Å²", "methods_and_checks": ["The binary-encounter-Bethe (BEB) model, on PySCF's Hartree–Fock orbitals with its threshold moved to DFT's ionisation energy, or on G₀W₀'s levels from ωB97X-D3(BJ). Both have core potentials beyond Ne. On 1 measured peak cross section of a transition metal's compound, BEB on Hartree–Fock's levels is off by 0.30 Å² (2.0%), but that is too few to judge."], "members": [{"member": "MnH(CO)5 (X = H)", "BEB on Hartree–Fock's levels": 16.6, "BEB on G₀W₀'s levels": 19.0}, {"member": "MnEt(CO)5 (X = Et)", "BEB on Hartree–Fock's levels": 21.5, "BEB on G₀W₀'s levels": 25.0}, {"member": "Mn(CF3)(CO)5 (X = CF3, trifluoromethyl)", "BEB on Hartree–Fock's levels": 19.5, "BEB on G₀W₀'s levels": 23.3}, {"member": "Mn(SiH3)(CO)5 (X = SiH3, silyl)", "BEB on Hartree–Fock's levels": 19.5, "BEB on G₀W₀'s levels": 22.7}, {"member": "MnCl(CO)5 (X = Cl)", "BEB on Hartree–Fock's levels": 18.7, "BEB on G₀W₀'s levels": 21.8}, {"member": "MnBr(CO)5 (X = Br)", "BEB on Hartree–Fock's levels": 19.7, "BEB on G₀W₀'s levels": 22.5}, {"member": "MnI(CO)5 (X = I)", "BEB on Hartree–Fock's levels": 20.2, "BEB on G₀W₀'s levels": 23.4}], "agreement": {"BEB on G₀W₀'s levels against BEB on Hartree–Fock's levels": {"on_each_member's_sign": {"agree": 7, "disagree": 0}, "on_each_pair's_order": {"agree": 18, "disagree": 2, "too_close_to_tell": 1}, "mean_difference": 3.14, "mean_absolute_difference_as_percent_of_the_mean_size": 16.2, "mean_absolute_difference_in_changes_between_members_as_percent_of_their_mean_size": 31.8}}}, {"quantity": "the mean static electronic polarisability, in Å³", "methods_and_checks": ["ωB97M-V without its VV10 term, in PySCF, with all electrons in x2c-TZVPPall and diffuse functions. The polarisability is the electronic part alone, from the dipole in small static fields. The check that follows covers only the members that are marked as within it. On 16 measured polarisabilities (of hydrides, halides, three metallocenes and OsO4), ωB97M-V is off by a mean of 0.31 Å³ (3.6%), which passes the limit of 6% that was set beforehand, as do its trends."], "members": [{"member": "MnH(CO)5 (X = H)", "ωB97M-V": 15.2}, {"member": "MnEt(CO)5 (X = Et)", "ωB97M-V": 19.1}, {"member": "Mn(CF3)(CO)5 (X = CF3, trifluoromethyl)", "ωB97M-V": 17.0}, {"member": "Mn(SiH3)(CO)5 (X = SiH3, silyl)", "ωB97M-V": 19.4}, {"member": "MnCl(CO)5 (X = Cl)", "ωB97M-V": 17.0}, {"member": "MnBr(CO)5 (X = Br)", "ωB97M-V": 18.2}, {"member": "MnI(CO)5 (X = I)", "ωB97M-V": 20.2}]}]}